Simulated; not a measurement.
{"material": "amorphous SiO₂/largely crystalline HfO₂ with an oxide layer of 75% Be and 25% Sc", "family": "dipole layers between amorphous silica and largely crystalline hafnia", "design": {"dopant": "Sc", "codopant": "Be", "share": 75}, "added_cations_1e14_per_cm2": {"Be": 5.44, "Sc": 1.81}, "method": "Learned potentials made this structure. NEP89 quenched the two films, and PET-MAD relaxed them, and then, with every mass set to 25 u, melted the middle of the stack at 5000 K, held it at 3200 K for 4.5 ps, cooled it to 1400 K in 9 ps and then to 100 K, and relaxed it. r²SCAN at 500 eV (PAW, Γ point, dipole correction) then relaxed it for up to 12 steps, towards 0.12 eV/Å. Atoms tagged 0 stayed where the potentials put them, and those tagged 2 moved as one body. The undoped stacks' and crystalline oxides' values were calculated beforehand in the DFT code, with the same PAW files. A threshold shift is the vacuum step of a blank, which is the same stack with a layer of HfO₂, less this stack's.", "check_against_measurements": "This method missed its check: for six elements, differences between mean shifts were 0.32 V off, where 0.25 was allowed and predicting no change gives 0.44. That supports a large change's direction, and not its size. The other quantities are unchecked. No measured shift was compared for Be. Measured with Sc alone, in other stacks: −0.05 V for a whole film of its oxide, with fixed charge taken out (Adachi et al., ECS Transactions 11(4), 157, 2007).", "limits": "There is no silicon channel, gate metal or fixed charge, and the layer was put at the interface by hand. The potentials have no explicit long-range electrostatics. PET-MAD's energies favour large dipoles more than r²SCAN's do, so it probably exaggerates differences between layers. The slab's free faces can set its gap. The melt's height is fixed by an assumed volume for each oxide, which the added thickness mostly repeats.", "note": "This is one small glass. Its step scatters from glass to glass by 0.6 to 1.2 V, depending on the layer, so only the mean of many is a prediction. A state's shares are as the DFT code divides it among the atoms, and another division would give other shares.", "zero_of_the_shifts": "The blank only adds HfO₂ to HfO₂, which should shift nothing, yet its vacuum step lies 0.26 ± 0.05 V from that of the stack with no layer, for an unknown cause. So the zero of these shifts is unsure by about that much, and those from the blank were mostly more negative than the measured ones.", "threshold_shift_of_all_cells_V": {"mean": 0.051, "standard_error": 0.065, "cells": 128, "mean_from_the_stack_with_no_layer": 0.316}, "r2SCAN": {"vacuum_step_hafnia_less_silica_eV": -2.092, "slab_gap_eV": 4.282, "highest_filled_state_shares": {"Si": 0.0, "O": 0.93, "Hf": 0.05, "Be": 0.01, "Sc": 0.01}, "lowest_empty_state_shares": {"Si": 0.0, "O": 0.4, "Hf": 0.58, "Be": 0.0, "Sc": 0.01}, "threshold_shift_V": 0.297, "largest_force_left_eV_per_angstrom": 0.117, "dopants": {"Be": {"effective_coordination_number": 3.37, "oxygen_bond_angstrom": 1.592, "share_of_its_oxygens_on_Si": 0.5, "share_of_its_oxygens_on_Hf": 0.61}, "Sc": {"effective_coordination_number": 4.16, "oxygen_bond_angstrom": 2.063, "share_of_its_oxygens_on_Si": 0.33, "share_of_its_oxygens_on_Hf": 0.78}}, "Si_O_Si_bridges": 40, "oxygens_on_one_Si": 16, "O_O_bonds": 0}, "structure_from_the_learned_potentials": {"cell_angstrom": [10.5, 10.5, 28.0], "elements": "Si O O Si O O Si O O O O O O O O O O O Si Si O Si O O O O Si Si O O Si O O Si Si O Si O Si Si O O O O Si Si O O O O O O O Si Si O O O Si Si Si O O Si O O O Si O O O Si O O O O Hf O O O O Hf O O O O Hf O O O O O O Hf O Hf O O Hf O O O O Hf Hf Hf Hf Hf O Hf Hf Hf Hf O Hf Hf Hf O Hf O O O O Hf O Hf O O O O O O O O O O Hf O O Hf O Hf O O O O O Be Be Be O O Be Be Sc O Be Sc O O O", "tags": "00100110100011011001000010011011101100100111100001101101110010010111010111121121111211222212122221221222112121112122112211122111221212221122211211111111111111111", "positions_angstrom": [[9.808, 4.388, 6.175], [6.827, 3.411, 7.969], [1.708, 4.324, 14.735], [0.954, 9.727, 6.622], [6.502, 7.398, 5.626], [4.897, 6.72, 10.078], [2.969, 4.469, 9.344], [2.878, 5.903, 8.531], [8.365, 7.597, 9.996], [0.759, 0.532, 5.637], [5.803, 4.938, 6.178], [9.678, 7.114, 7.63], [5.292, 5.8, 12.606], [5.108, 10.076, 10.755], [9.866, 4.404, 7.79], [3.346, 8.538, 9.296], [9.818, 1.476, 11.92], [4.779, 7.23, 7.463], [6.358, 0.833, 6.61], [8.766, 0.422, 11.293], [8.28, 4.0, 5.781], [10.03, 7.358, 6.067], [0.396, 3.266, 5.682], [7.738, 0.859, 7.509], [6.084, 4.428, 10.446], [0.888, 8.255, 5.941], [6.811, 3.658, 6.372], [8.698, 7.883, 11.558], [1.165, 9.023, 13.641], [4.859, 0.7, 7.326], [0.081, 4.408, 9.272], [1.91, 7.1, 12.297], [6.398, 1.82, 14.352], [3.263, 0.778, 7.761], [5.812, 3.376, 9.23], [3.443, 4.758, 10.904], [3.914, 7.117, 8.806], [10.159, 9.804, 7.644], [5.776, 1.012, 11.148], [6.037, 6.415, 6.821], [4.265, 3.652, 8.788], [8.482, 3.493, 12.799], [5.926, 1.886, 9.816], [1.575, 3.688, 9.164], [4.941, 5.424, 11.059], [0.844, 1.93, 6.487], [7.196, 6.24, 7.98], [6.655, 10.052, 5.629], [10.175, 5.834, 5.5], [0.574, 3.815, 12.371], [0.431, 5.812, 9.968], [2.39, 1.992, 7.05], [3.804, 8.441, 13.732], [3.58, 9.834, 10.241], [7.415, 8.677, 6.024], [9.06, 9.442, 11.835], [9.577, 3.547, 10.25], [3.178, 0.668, 9.388], [9.21, 0.554, 8.156], [8.287, 7.394, 8.398], [9.73, 3.14, 11.822], [6.299, 2.237, 5.766], [8.869, 8.301, 5.379], [2.508, 8.558, 12.785], [10.222, 1.77, 7.687], [10.074, 7.171, 11.996], [7.254, 0.767, 11.729], [4.873, 1.909, 13.877], [7.6, 8.695, 7.666], [8.963, 0.411, 9.709], [2.43, 9.941, 7.29], [0.421, 5.245, 15.194], [9.463, 9.288, 15.15], [7.594, 7.425, 12.642], [9.845, 5.509, 18.956], [6.267, 8.91, 22.61], [8.034, 2.895, 14.637], [1.147, 2.969, 17.266], [2.769, 8.913, 22.612], [7.92, 5.036, 17.367], [6.528, 4.243, 15.267], [7.998, 1.232, 18.418], [4.046, 3.228, 14.402], [4.514, 6.508, 20.607], [6.168, 2.361, 18.544], [2.704, 0.386, 18.925], [4.512, 2.51, 22.183], [9.766, 6.472, 22.568], [1.016, 9.232, 20.798], [2.766, 3.658, 22.621], [4.683, 5.39, 16.792], [6.263, 1.217, 22.554], [6.151, 7.844, 18.179], [2.766, 10.347, 21.078], [1.008, 1.262, 20.598], [6.268, 10.348, 21.081], [4.512, 1.257, 20.598], [9.793, 0.01, 18.899], [9.767, 10.352, 21.084], [9.767, 8.915, 22.616], [0.697, 5.598, 16.779], [4.517, 9.23, 20.792], [8.016, 1.261, 20.602], [4.518, 7.764, 22.188], [2.448, 2.458, 15.791], [6.221, 3.949, 17.317], [1.013, 2.51, 22.188], [0.343, 0.157, 14.696], [6.261, 3.658, 22.611], [1.338, 6.409, 18.505], [9.706, 3.987, 17.478], [5.072, 9.404, 15.007], [8.019, 7.764, 22.189], [6.114, 5.302, 18.97], [6.264, 5.098, 21.087], [2.764, 5.099, 21.094], [4.58, 0.946, 18.365], [8.042, 2.68, 16.855], [1.016, 7.766, 22.193], [9.764, 1.219, 22.559], [4.858, 1.777, 12.248], [2.803, 5.248, 18.98], [9.072, 1.162, 14.883], [9.766, 5.102, 21.095], [8.019, 6.51, 20.606], [0.844, 1.186, 18.428], [8.601, 7.527, 16.932], [6.308, 10.406, 19.027], [8.017, 3.984, 20.801], [8.02, 9.233, 20.796], [2.781, 7.663, 18.081], [2.766, 6.471, 22.564], [7.658, 10.345, 17.017], [2.762, 1.216, 22.549], [1.015, 3.985, 20.806], [6.269, 6.468, 22.559], [7.842, 6.669, 18.456], [6.987, 9.505, 14.73], [4.511, 3.981, 20.796], [8.014, 2.512, 22.188], [9.763, 3.661, 22.62], [4.479, 6.622, 18.416], [4.022, 2.316, 17.044], [1.012, 6.513, 20.61], [1.331, 0.596, 16.394], [9.696, 2.496, 18.781], [2.682, 9.61, 11.565], [8.197, 10.325, 15.492], [6.407, 9.461, 17.724], [1.325, 3.309, 13.527], [10.477, 6.582, 14.45], [6.028, 7.081, 14.694], [0.772, 6.524, 11.234], [0.502, 7.456, 13.275], [8.222, 7.767, 15.023], [4.114, 0.621, 14.545], [6.266, 6.907, 13.155], [4.981, 5.264, 14.742], [1.42, 1.861, 14.096], [9.68, 4.173, 15.36], [4.966, 9.888, 16.957]]}, "structure_after_r2SCAN": {"cell_angstrom": [10.5, 10.5, 28.0], "elements": "Si O O Si O O Si O O O O O O O O O O O Si Si O Si O O O O Si Si O O Si O O Si Si O Si O Si Si O O O O Si Si O O O O O O O Si Si O O O Si Si Si O O Si O O O Si O O O Si O O O O Hf O O O O Hf O O O O Hf O O O O O O Hf O Hf O O Hf O O O O Hf Hf Hf Hf Hf O Hf Hf Hf Hf O Hf Hf Hf O Hf O O O O Hf O Hf O O O O O O O O O O Hf O O Hf O Hf O O O O O Be Be Be O O Be Be Sc O Be Sc O O O", "tags": "00100110100011011001000010011011101100100111100001101101110010010111010111121121111211222212122221221222112121112122112211122111221212221122211211111111111111111", "positions_angstrom": [[9.808, 4.388, 6.175], [6.827, 3.411, 7.969], [1.699, 4.23, 14.651], [0.954, 9.727, 6.622], [6.502, 7.398, 5.626], [4.888, 6.712, 10.08], [2.96, 4.463, 9.329], [2.878, 5.903, 8.531], [8.329, 7.589, 9.993], [0.759, 0.532, 5.637], [5.803, 4.938, 6.178], [9.678, 7.114, 7.63], [5.264, 5.751, 12.577], [5.099, 10.033, 10.706], [9.866, 4.404, 7.79], [3.324, 8.53, 9.276], [9.808, 1.406, 11.91], [4.779, 7.23, 7.463], [6.358, 0.833, 6.61], [8.742, 0.366, 11.278], [8.28, 4.0, 5.781], [10.03, 7.358, 6.067], [0.396, 3.266, 5.682], [7.738, 0.859, 7.509], [6.078, 4.399, 10.443], [0.888, 8.255, 5.941], [6.811, 3.658, 6.372], [8.656, 7.834, 11.553], [1.139, 8.924, 13.563], [4.859, 0.7, 7.326], [0.074, 4.361, 9.252], [1.875, 7.049, 12.178], [6.351, 1.73, 14.279], [3.263, 0.778, 7.761], [5.809, 3.359, 9.218], [3.428, 4.74, 10.89], [3.914, 7.117, 8.806], [10.159, 9.804, 7.644], [5.763, 0.974, 11.086], [6.037, 6.415, 6.821], [4.265, 3.652, 8.788], [8.446, 3.437, 12.704], [5.923, 1.856, 9.765], [1.577, 3.667, 9.147], [4.926, 5.395, 11.03], [0.844, 1.93, 6.487], [7.196, 6.24, 7.98], [6.655, 10.052, 5.629], [10.175, 5.834, 5.5], [0.552, 3.76, 12.307], [0.384, 5.771, 9.934], [2.39, 1.992, 7.05], [3.776, 8.313, 13.612], [3.56, 9.823, 10.213], [7.415, 8.677, 6.024], [9.005, 9.391, 11.851], [9.575, 3.457, 10.192], [3.168, 0.671, 9.387], [9.21, 0.554, 8.156], [8.287, 7.394, 8.398], [9.714, 3.073, 11.764], [6.299, 2.237, 5.766], [8.869, 8.301, 5.379], [2.478, 8.489, 12.689], [10.222, 1.77, 7.687], [10.03, 7.12, 11.963], [7.232, 0.733, 11.688], [4.83, 1.793, 13.795], [7.6, 8.695, 7.666], [8.963, 0.352, 9.704], [2.43, 9.941, 7.29], [0.394, 5.131, 15.089], [9.434, 9.195, 15.032], [7.56, 7.338, 12.63], [9.792, 5.367, 18.828], [6.211, 8.771, 22.465], [7.984, 2.806, 14.525], [1.108, 2.849, 17.18], [2.713, 8.773, 22.466], [7.872, 4.901, 17.234], [6.496, 4.161, 15.144], [7.946, 1.09, 18.267], [4.005, 3.112, 14.323], [4.457, 6.368, 20.462], [6.115, 2.209, 18.397], [2.652, 0.231, 18.788], [4.456, 2.37, 22.038], [9.709, 6.332, 22.423], [0.959, 9.092, 20.653], [2.709, 3.518, 22.476], [4.624, 5.248, 16.663], [6.207, 1.077, 22.409], [6.106, 7.706, 18.037], [2.71, 10.208, 20.933], [0.952, 1.122, 20.453], [6.211, 10.208, 20.936], [4.455, 1.117, 20.453], [9.756, -0.137, 18.758], [9.71, 10.212, 20.939], [9.711, 8.775, 22.471], [0.641, 5.468, 16.678], [4.46, 9.09, 20.647], [7.96, 1.121, 20.457], [4.461, 7.624, 22.043], [2.394, 2.351, 15.689], [6.176, 3.81, 17.188], [0.957, 2.37, 22.043], [0.288, 0.083, 14.544], [6.204, 3.519, 22.466], [1.283, 6.324, 18.367], [9.665, 3.854, 17.363], [5.066, 9.249, 14.886], [7.962, 7.624, 22.044], [6.055, 5.157, 18.828], [6.208, 4.958, 20.942], [2.708, 4.959, 20.949], [4.527, 0.787, 18.22], [7.994, 2.559, 16.729], [0.96, 7.626, 22.048], [9.707, 1.079, 22.414], [4.822, 1.733, 12.165], [2.734, 5.146, 18.842], [9.02, 1.067, 14.766], [9.709, 4.962, 20.95], [7.963, 6.37, 20.461], [0.796, 1.044, 18.287], [8.588, 7.394, 16.82], [6.262, 10.258, 18.888], [7.96, 3.844, 20.656], [7.963, 9.093, 20.651], [2.748, 7.524, 17.878], [2.71, 6.331, 22.419], [7.624, 10.198, 16.883], [2.705, 1.077, 22.404], [0.958, 3.845, 20.661], [6.212, 6.328, 22.414], [7.795, 6.524, 18.311], [6.965, 9.435, 14.584], [4.455, 3.841, 20.651], [7.958, 2.372, 22.043], [9.707, 3.521, 22.475], [4.429, 6.487, 18.274], [3.966, 2.161, 16.922], [0.955, 6.373, 20.465], [1.259, 0.49, 16.255], [9.636, 2.348, 18.647], [2.644, 9.601, 11.524], [8.166, 10.232, 15.356], [6.361, 9.319, 17.589], [1.342, 3.231, 13.425], [10.482, 6.483, 14.364], [5.957, 7.038, 14.663], [0.723, 6.482, 11.183], [0.488, 7.387, 13.211], [8.19, 7.692, 14.919], [4.096, 0.475, 14.42], [6.217, 6.845, 13.138], [4.919, 5.145, 14.646], [1.4, 1.775, 13.972], [9.658, 4.056, 15.243], [4.939, 9.742, 16.827]]}, "run_times": ["melt and quench of 2 cells with the learned potential PET-MAD, 64 runs (161 atoms): 1,920 to 4,810 s each on 4 vCPUs (AMD EPYC, Intel Xeon).", "r²SCAN relaxation, 128 runs (161 atoms): 111 to 1,269 s each on 16 vCPUs (AMD EPYC, Intel Xeon).", "HSE06 single point, 4 runs (161 atoms): 605 to 812 s each on 16 vCPUs (AMD EPYC, Intel Xeon)."]}